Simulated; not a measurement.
{"formula": "Ba2Ga3Al5", "space_group": "P-4m2", "property": "relaxed structure and formation energy", "method": {"name": "r²SCAN", "program": "dft", "known_error": "On alloys and other crystals with few anions or none in our tests, it missed measured formation enthalpies by 0.05 eV per atom and volumes by 1.5% on average. Its competing phases and elements may have used any of our builds. Put on one zero, their energies agreed within 0.13 meV per atom in nine of ten, but about one magnetic run in fifty ended in another state."}, "notes": ["A learned potential took the relaxation's first steps, and DFT finished it. No distortion of lower symmetry was looked for, except any that an order of spins or orbitals brings, so the crystal may be unstable against one.", "The hull is built from a list of measured and predicted phases of these elements, in the same method. Most of those were relaxed by a learned potential and then loosely by DFT, which in a few left the potential's cell as it was.", "The states at the Fermi level are averaged over about 0.1 eV.", "A label such as Ga1 counts that element's sites, in the structure's order.", "The formation energy is relative to bcc Ba, α-Ga and fcc Al."], "structure": {"cell": {"a": 4.548, "c": 11.107}, "sites": [["Ba", "2g", 0, 0.5, 0.2452], ["Ga", "1a", 0, 0, 0], ["Ga", "2g", 0, 0.5, 0.8718], ["Al", "1b", 0.5, 0.5, 0], ["Al", "1c", 0.5, 0.5, 0.5], ["Al", "1d", 0, 0, 0.5], ["Al", "2g", 0, 0.5, 0.6336]], "relaxed_in": "r²SCAN", "before_relaxation": {"source": "a calculated one from the Alexandria database", "space_group": "P-4m2", "cell": {"a": 4.553, "c": 11.264}, "sites": [["Ba", "2g", 0, 0.5, 0.2473], ["Ga", "1a", 0, 0, 0], ["Ga", "2g", 0, 0.5, 0.8705], ["Al", "1b", 0.5, 0.5, 0], ["Al", "1c", 0.5, 0.5, 0.5], ["Al", "1d", 0, 0, 0.5], ["Al", "2g", 0, 0.5, 0.6325]]}}, "values": {"formation_energy_eV_per_atom": -0.376, "energy_above_hull_meV_per_atom": 24, "cohesive_energy_eV_per_atom": 3.43, "band_gap_eV": 0.0, "states_at_fermi_level_per_eV_per_atom": 0.22, "unenhanced_sommerfeld_coefficient_mJ_per_K2_per_mol_of_atoms": 0.52, "density_g_per_cm3": 4.47, "volume_Å3_per_atom": 22.98, "magnetic_order": "none", "dimensions_of_bonding": 3, "is_polar": false, "nearest_neighbours_Å": {"Ga–Al": 2.65, "Ga–Ga": 2.68, "Al–Al": 2.72, "Ba–Ga": 3.47}, "neighbours": {"Ba": "6 Ga (4 at 3.47 and 2 at 3.55 Å) and 10 Al (4 at 3.49, 2 at 3.55 and 4 at 3.63 Å)", "Ga1": "4 Ga at 2.68 Å, 4 Al at 3.22 Å and 4 Ba at 3.55 Å [distorted cuboctahedron]", "Ga2": "3 Al (1 at 2.65 and 2 at 2.68 Å), 2 Ga at 2.68 Å and 4 Ba at 3.47 Å", "Al1": "8 Ga (4 at 2.68 and 4 at 3.22 Å) and 4 Ba at 3.55 Å [distorted cuboctahedron]", "Al2 and Al3": "8 Al (4 at 2.72 and 4 at 3.22 Å) and 4 Ba at 3.63 Å [distorted cuboctahedron]", "Al4": "1 Ga at 2.65 Å, 4 Al at 2.72 Å and 4 Ba at 3.49 Å"}, "lowest_mixture_of_other_formulas": [{"formula": "BaGaAl3", "space_group": "I4mm", "share_of_atoms": 0.5, "formation_energy_eV_per_atom": -0.362, "structure_is_from": "Alexandria"}, {"formula": "BaGa2Al2", "space_group": "I4/mmm", "share_of_atoms": 0.5, "formation_energy_eV_per_atom": -0.438, "structure_is_from": "the Materials Project"}], "energy_above_that_mixture_meV_per_atom": 24}, "notes_on_the_results": {"notes": ["Another structure of this formula, one from Alexandria in space group Ibam, lies 17 meV per atom below the crystal. That structure has a formation energy of −0.394 eV per atom and 22.8 Å³ per atom, and is listed with 20 atoms in its primitive cell. On its own mesh of k-points, that structure's gap is zero in r²SCAN.", "No moments survive from a start with parallel spins.", "It has no gap, as the valence and conduction bands overlap, by at least 0.65 eV."]}, "run_times": {"relaxation_and_ground_state": ["The learned potential PET-MAD, first guess at the structure, which DFT may not use (10 atoms): 15 s on 4 vCPUs (AMD EPYC).", "r²SCAN single point, 4 runs (10 atoms): from 8 s (144 k-points, light settings) to 17 s (384 k-points) on 4 vCPUs (AMD EPYC), summing to 51 s.", "r²SCAN relaxation (10 atoms, 192 k-points, 5 steps): 9 s on 16 vCPUs (AMD EPYC).", "r²SCAN single point with band energies, 2 runs (10 atoms, 196 k-points): 9 s (bands at 121 k-points) and 14 s (bands at 327 k-points) on 16 vCPUs (AMD EPYC).", "r²SCAN single point with band energies, 2 runs (10 atoms, 196 k-points): 17 s (bands at 42 k-points) and 18 s (bands at 53 k-points) on 4 vCPUs (AMD EPYC).", "Together these used 15 vCPU-minutes."]}}